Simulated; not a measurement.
{"formula": "Zr2SiAsTe2", "space_group": "P-4m2", "property": "orbital make-up of the electronic states", "method": {"name": "r²SCAN+rVV10, with Löwdin's projections of the states", "program": "our DFT code", "known_error": "In our tests on 61 crystals, our DFT code and VASP agreed within 0.05 eV on a centre and 1 point on a share nine times in ten, but another choice of orbitals often changes a share by 10 to 60% of itself, and typically moves a centre by 0.1 eV, or by 0.3 for an early metal's d and 0.7 for a metal's p."}, "notes": ["Our DFT code projects the states on free atoms' orbitals, made orthogonal by Löwdin's method, and our own script averages over energy, so counts and shares are approximate.", "A shell's centre is the mean energy of the middle 80% of its filled states, over all its element's atoms, and its marks are the means around their 10% and 90% points. Its count includes its share of the bonds, so a formally empty shell has one too.", "Energies are from the Fermi level, and states are counted down to −17 eV. A shell may have gaps between its marks, so its centre is a mean and needn't be a level. Weight in a distant band can pull a mark far out, and the centre too.", "Densities of states are of both spins, and are converged to about 5%, except beside narrow peaks and in dips. Those at the Fermi level are averaged over about 0.1 eV, so beside a steep edge they take in its tail.", "The rest of the states lies in shells that aren't named, such as most elements' outer s, or in no orbital, as between the atoms. Most metals' empty p shells aren't projected on, so their neighbours' counts and shares take in part of that weight.", "These states are calculated without spin–orbit coupling, which would split Te 5p."], "values": {"filled_shells": {"Zr 4d": {"electrons_per_atom": 3.1, "centre_eV": -3.03, "lower_mark_eV": -8.0, "upper_mark_eV": -0.9}, "Si 3p": {"electrons_per_atom": 2.7, "centre_eV": -3.79, "lower_mark_eV": null, "upper_mark_eV": -1.3}, "As 4s": {"electrons_per_atom": 1.5, "centre_eV": -11.98, "lower_mark_eV": -13.6, "upper_mark_eV": -6.0}, "As 4p": {"electrons_per_atom": 3.5, "centre_eV": -4.47, "lower_mark_eV": -8.3, "upper_mark_eV": -2.0}, "Te 5s": {"electrons_per_atom": 1.8, "centre_eV": -11.63, "lower_mark_eV": -12.3, "upper_mark_eV": -8.8}, "Te 5p": {"electrons_per_atom": 4.4, "centre_eV": -3.19, "lower_mark_eV": -5.1, "upper_mark_eV": -1.6}}, "states_at_the_fermi_level_per_eV_per_atom": 0.23, "mean_states_per_eV_per_atom_in_ranges_from_the_fermi_level": {"−1.5 to 0 eV": 0.25, "−0.3 to 0 eV": 0.25, "0 to 0.3 eV": 0.25, "0 to 1.5 eV": 0.45}, "shares_at_the_fermi_level_percent": {"Zr 4d": 64, "Si 3p": 12, "Te 5p": 11, "As 4p": 6, "Te 5s": 1, "As 4s": 1, "the rest": 5}, "states_at_the_fermi_level_per_eV_per_atom_of_its_element": {"Zr 4d": 0.44, "Si 3p": 0.16, "As 4s": 0.015, "As 4p": 0.078, "Te 5s": 0.007, "Te 5p": 0.079}}, "structure": {"cell": {"a": 3.735, "c": 10.018}, "sites": [["Zr", "2g", 0, 0.5, 0.2072], ["Si", "1a", 0, 0, 0], ["As", "1b", 0.5, 0.5, 0], ["Te", "2g", 0, 0.5, 0.6559]], "relaxed_in": "r²SCAN+rVV10", "starting_structure": "a calculated one from the Materials Project"}, "ground_state": {"method": "r²SCAN+rVV10", "program": "our DFT code", "energy_above_hull_meV_per_atom": 14, "magnetic_order": "none"}, "notes_on_the_results": {"notes": ["Part of Si 3p lies far down, among the s bands, which pull its lower mark down to −10.0 eV, so that isn't given as a value.", "Within 1.5 eV of the Fermi level the density of states, per eV and atom and averaged over about 0.1 eV, is highest (0.64) at the lower end of that range. Within 1.5 eV of the Fermi level it is lowest (0.082) at −0.90 eV."]}, "run_times": {"this_property": ["Our DFT code, r²SCAN+rVV10 single point with density of states (6 atoms, 400 k-points, 2,268-point k-mesh for the density of states): 17 s on 16 vCPUs (AMD EPYC)."]}}